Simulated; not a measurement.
{"formula": "IrV2Se6", "space_group": "P-1", "property": "band gap", "method": {"name": "HSE06, without phonons or spin–orbit coupling", "program": "dft", "known_error": "In our tests HSE06 left no gap in two magnets that are measured to have one of about 1 eV or more."}, "notes": ["The calculation keeps the crystal's symmetry, so it could miss a gap that needs orbitals or charges to order, or atoms to pair.", "The remaining notes are on the crystal's structure and ground state.", "Without a U, r²SCAN+rVV10 can turn an insulating sulfide or selenide with moments into a metal, as r²SCAN did GaV₄S₈ in our tests, though most such metals had no gap in HSE06 either.", "r²SCAN+rVV10 can give a metal moments that are too large, or that the real one lacks, and can choose the wrong order."], "caution": "Some of these results are doubtful; see the notes after them.", "values": {"band_gap_eV": 0.0}, "structure": {"cell": {"a": 7.101, "b": 7.739, "c": 8.09, "alpha": 67.81, "beta": 80.63, "gamma": 65.7}, "sites": [["Ir", "2i", 0.2466, 0.0252, 0.4559], ["V", "2i", 0.0558, 0.6701, 0.8333], ["V", "2i", 0.3706, 0.3221, 0.1723], ["Se", "2i", 0.0492, 0.595, 0.1722], ["Se", "2i", 0.1161, 0.7518, 0.5108], ["Se", "2i", 0.2428, 0.9065, 0.7936], ["Se", "2i", 0.2786, 0.0711, 0.137], ["Se", "2i", 0.3979, 0.2435, 0.4937], ["Se", "2i", 0.447, 0.4296, 0.8548]], "relaxed_in": "r²SCAN+rVV10", "starting_structure": "a calculated one from the Alexandria database"}, "ground_state": {"method": "r²SCAN+rVV10", "program": "dft", "energy_above_hull_meV_per_atom": 40, "band_gap_eV": 0.0, "band_gap_with_spin_orbit_eV": 0.0, "magnetic_order": "ferromagnetic"}, "notes_on_the_results": {"notes": ["Neither spin has a gap at the Fermi level in HSE06.", "HSE06's state is the lower of two that were found with the d or f orbitals filled differently, by 3 meV per atom.", "The remaining notes are on the crystal's structure and ground state.", "The crystal's relaxation began in space group C2/m with 9 atoms in the primitive cell, and didn't keep that symmetry."]}, "run_times": {"this_property": ["HSE06 single point with band energies, 2 runs (18 atoms, 48 k-points, bands at 12 k-points, spin-polarised): 3.3 to 5.3 min each on 32 vCPUs.", "PBEsol+U single point, 6 runs (18 atoms, 8 k-points, spin-polarised): 10 to 23 s each on 4 vCPUs (Intel Xeon), summing to 1.9 min.", "PBEsol+U search for the lowest filling of the orbitals (18 atoms, 8 k-points, spin-polarised, light settings): 3.3 min on 4 vCPUs (Intel Xeon).", "Together these used 4.9 vCPU-hours."]}}